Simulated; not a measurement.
{"formula": "La(CO3)F", "space_group": "P-62m", "property": "infrared spectrum", "method": {"name": "r²SCAN, from the harmonic vibrations at Γ and the Born charges", "program": "dft", "known_error": "In our tests of r²SCAN on 200 measured infrared and Raman lines of 41 crystals, half of the frequencies were within 1.6% and nine in ten within 7%, soft ones worst, but no intensity was compared with a measurement."}, "notes": ["By symmetry, the optical modes are 5A1′ + 6E″, seen in Raman spectra alone; 6A2″, seen in infrared spectra alone; 11E′, seen in both Raman and infrared spectra; and 2A1″ + 4A2′, seen in neither.", "Only a few kinds of bond are examined in naming a mode's motion, so it may also stretch others.", "The lines are at their harmonic, transverse frequencies. Stability away from Γ wasn't calculated. Intensities are areas, averaged over directions and for a mole of the formula as it's written. A relative one has the largest as 100, and is null where symmetry forbids the line. Brackets give the direction of the field that is absorbed. Only the main shares of the kinetic energy are given.", "The remaining notes are on the crystal's structure and ground state.", "The gap in r²SCAN is typically 20 to 30% too narrow, by our tests."], "values": {"infrared_active_lines": 17, "strongest_line_cm-1": 1466, "its_intensity_km_per_mol": 1923, "total_intensity_km_per_mol": 4486, "highest_polar_longitudinal_frequency_cm-1": 1596, "lines": [{"frequency_cm-1": 55, "symmetry": "E″", "relative_intensity": null, "raman_active": true, "kinetic_energy": "La 73%, O 27%"}, {"frequency_cm-1": 72, "symmetry": "A2″ (∥ c)", "relative_intensity": 0, "raman_active": false, "kinetic_energy": "O 61%, F 35%", "motion": "turns CO₃ groups"}, {"frequency_cm-1": 104, "symmetry": "A1″", "relative_intensity": null, "raman_active": false, "kinetic_energy": "F 78%, O 22%"}, {"frequency_cm-1": 108, "symmetry": "A2′", "relative_intensity": null, "raman_active": false, "kinetic_energy": "O 90%", "motion": "turns CO₃ groups"}, {"frequency_cm-1": 132, "symmetry": "E′ (⊥ c)", "relative_intensity": 0, "raman_active": true, "kinetic_energy": "O 48%, La 42%"}, {"frequency_cm-1": 135, "symmetry": "E″", "relative_intensity": null, "raman_active": true, "kinetic_energy": "O 78%, La 17%"}, {"frequency_cm-1": 139, "symmetry": "A1′", "relative_intensity": null, "raman_active": true, "kinetic_energy": "O 58%, La 30%", "motion": "shifts CO₃ groups"}, {"frequency_cm-1": 145, "symmetry": "E′ (⊥ c)", "relative_intensity": 25, "raman_active": true, "kinetic_energy": "O 56%, La 29%", "motion": "shifts CO₃ groups"}, {"frequency_cm-1": 162, "symmetry": "E′ (⊥ c)", "relative_intensity": 2, "raman_active": true, "kinetic_energy": "La 47%, O 36%"}, {"frequency_cm-1": 167, "symmetry": "A2′", "relative_intensity": null, "raman_active": false, "kinetic_energy": "La 83%, O 16%"}, {"frequency_cm-1": 176, "symmetry": "A2″ (∥ c)", "relative_intensity": 6, "raman_active": false, "kinetic_energy": "F 84%"}, {"frequency_cm-1": 190, "symmetry": "A1′", "relative_intensity": null, "raman_active": true, "kinetic_energy": "La 70%, O 23%"}, {"frequency_cm-1": 190, "symmetry": "A2″ (∥ c)", "relative_intensity": 9, "raman_active": false, "kinetic_energy": "F 40%, O 39%"}, {"frequency_cm-1": 198, "symmetry": "E′ (⊥ c)", "relative_intensity": 1, "raman_active": true, "kinetic_energy": "O 73%", "motion": "turns CO₃ groups"}, {"frequency_cm-1": 220, "symmetry": "A2′", "relative_intensity": null, "raman_active": false, "kinetic_energy": "O 71%, C 21%", "motion": "shifts CO₃ groups"}, {"frequency_cm-1": 232, "symmetry": "E″", "relative_intensity": null, "raman_active": true, "kinetic_energy": "O 80%"}, {"frequency_cm-1": 253, "symmetry": "E″", "relative_intensity": null, "raman_active": true, "kinetic_energy": "O 97%", "motion": "turns CO₃ groups"}, {"frequency_cm-1": 259, "symmetry": "A2″ (∥ c)", "relative_intensity": 8, "raman_active": false, "kinetic_energy": "O 55%, F 32%"}, {"frequency_cm-1": 286, "symmetry": "A1″", "relative_intensity": null, "raman_active": false, "kinetic_energy": "O 78%, F 22%", "motion": "turns CO₃ groups"}, {"frequency_cm-1": 317, "symmetry": "E′ (⊥ c)", "relative_intensity": 2, "raman_active": true, "kinetic_energy": "F 96%", "motion": "stretches La–F"}, {"frequency_cm-1": 348, "symmetry": "E′ (⊥ c)", "relative_intensity": 9, "raman_active": true, "kinetic_energy": "F 86%", "motion": "stretches La–F"}, {"frequency_cm-1": 399, "symmetry": "E′ (⊥ c)", "relative_intensity": 4, "raman_active": true, "kinetic_energy": "F 83%", "motion": "stretches La–F"}, {"frequency_cm-1": 665, "symmetry": "E′ (⊥ c)", "relative_intensity": 0, "raman_active": true, "kinetic_energy": "O 91%", "motion": "bends CO₃ groups"}, {"frequency_cm-1": 678, "symmetry": "A1′", "relative_intensity": null, "raman_active": true, "kinetic_energy": "O 91%", "motion": "bends CO₃ groups"}, {"frequency_cm-1": 727, "symmetry": "E″", "relative_intensity": null, "raman_active": true, "kinetic_energy": "O 93%", "motion": "bends CO₃ groups"}, {"frequency_cm-1": 731, "symmetry": "A2″ (∥ c)", "relative_intensity": 2, "raman_active": false, "kinetic_energy": "O 93%", "motion": "bends CO₃ groups"}, {"frequency_cm-1": 854, "symmetry": "E′ (⊥ c)", "relative_intensity": 5, "raman_active": true, "kinetic_energy": "C 78%, O 22%", "motion": "bends CO₃ groups"}, {"frequency_cm-1": 863, "symmetry": "A2′", "relative_intensity": null, "raman_active": false, "kinetic_energy": "C 77%, O 23%", "motion": "bends CO₃ groups"}, {"frequency_cm-1": 1103, "symmetry": "A1′", "relative_intensity": null, "raman_active": true, "kinetic_energy": "O 99%", "motion": "stretches C–O symmetrically"}, {"frequency_cm-1": 1105, "symmetry": "E′ (⊥ c)", "relative_intensity": 0, "raman_active": true, "kinetic_energy": "O 100%", "motion": "stretches C–O symmetrically"}, {"frequency_cm-1": 1401, "symmetry": "A1′", "relative_intensity": null, "raman_active": true, "kinetic_energy": "C 72%, O 28%", "motion": "stretches C–O antisymmetrically"}, {"frequency_cm-1": 1457, "symmetry": "E′ (⊥ c)", "relative_intensity": 59, "raman_active": true, "kinetic_energy": "C 72%, O 28%", "motion": "stretches C–O antisymmetrically"}, {"frequency_cm-1": 1463, "symmetry": "E″", "relative_intensity": null, "raman_active": true, "kinetic_energy": "C 75%, O 25%", "motion": "stretches C–O antisymmetrically"}, {"frequency_cm-1": 1466, "symmetry": "A2″ (∥ c)", "relative_intensity": 100, "raman_active": false, "kinetic_energy": "C 75%, O 25%", "motion": "stretches C–O antisymmetrically"}]}, "structure": {"cell": {"a": 7.254, "c": 4.922}, "sites": [["La", "3f", 0.3271, 0, 0], ["C", "3g", 0.6015, 0, 0.5], ["O", "3g", 0.4231, 0, 0.5], ["O", "6i", 0.6853, 0, 0.2715], ["F", "1a", 0, 0, 0], ["F", "2c", "1/3", "2/3", 0]], "relaxed_in": "r²SCAN", "starting_structure": "a calculated one from the Materials Project"}, "ground_state": {"method": "r²SCAN", "program": "dft", "energy_above_hull_meV_per_atom": 0, "magnetic_order": "none"}, "notes_on_the_results": {"notes": ["The Born charges, as means over directions and each element's atoms, are 4.30 for La, 2.28 for C, −1.70 for O and −1.48 for F. A line's dipole needn't follow from the mean Born charges, since their principal values run from 0.29 to 3.69 for C, from −2.94 to −0.59 for O and from −2.03 to −0.71 for F."]}, "run_times": {"this_property": ["r²SCAN DFPT Γ-point phonons, permittivity and Born charges with their ground state (18 atoms, 80 k-points, further k-points of its own for the field's response): 50 s on 16 vCPUs (AMD EPYC)."]}}